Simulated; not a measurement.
{"formula": "YCo2Si", "space_group": "Cmcm", "property": "phonon-limited electrical resistivity", "method": {"name": "An attempt at harmonic phonons and their coupling to each spin's electrons by linear response in PBEsol, without spin–orbit coupling, and then at the Boltzmann equation with the spins held as they came out, whose result our own script scales to the converged plasma energies", "program": "dft"}, "notes": ["Magnons and disorder of the spins are left out. They add to the resistivity and mix the two spins' currents, the more so the nearer the ordering temperature is, which isn't calculated here.", "These numbers are for spins that are held in order, which can itself make directions differ. If the real crystal orders only below 300 K, or not at all, then at 300 K its current isn't polarised, and any disordered moments may scatter more than the phonons do.", "It's in PBEsol since we don't run r²SCAN's linear response on magnets.", "The remaining notes are on the crystal's structure and ground state.", "r²SCAN puts the magnetic metals Cr, Fe and Co too low in energy beside many of their compounds, so one that has been made can seem unstable, most of all where that element is among its competing phases.", "r²SCAN can give a metal moments that are too large, or that the real one lacks, and can choose the wrong order."], "caution": "Some of these results are doubtful; see the notes after them.", "values": {"resistivity_300K_microohm_cm": null}, "structure": {"cell": {"a": 3.9, "b": 16.556, "c": 3.823}, "sites": [["Y", "4c", 0, 0.1019, 0.25], ["Co", "4c", 0, 0.4657, 0.25], ["Co", "4c", 0, 0.7505, 0.25], ["Si", "4c", 0, 0.3222, 0.25]], "relaxed_in": "r²SCAN", "starting_structure": "a calculated one from the Alexandria database"}, "ground_state": {"method": "r²SCAN", "program": "dft", "energy_above_hull_meV_per_atom": 21, "magnetic_order": "antiferromagnetic"}, "notes_on_the_results": {"notes": ["No value is given. PBEsol loses or turns 69% of its moments, so the response would be of another state than the ground state's. Either state may be the real one.", "Its Fermi surface has features that are too fine for the mesh. No larger mesh was tried, by our limits on a calculation's memory and time. Its Fermi surface has features that are too fine for the mesh. The run's numbers follow all the same. They may be far off.", "The DFT code relaxed the crystal again in PBEsol, starting from the ground state's magnetic order, where its volume is 3.3% smaller. The moments within its atoms' spheres are 71% below the ground state's. Linear response gave its harmonic phonons and their coupling to each spin's electrons, on a mesh that stands for a supercell 11 Å wide.", "With the spins held as they came out, the Boltzmann equation gives a perfect crystal 57.0 μΩ cm from phonons at 300 K, as the inverse of its mean conductivity. Its principal values are 38.7, 59.9 and 99.2. The mean free path, weighted by the current, is 4.21 nm.", "Carriers, in PBEsol: those of each spin have a plasma energy of 1.88 eV and 0.44 states per eV per atom, with λ = 0.37 and λ_tr = 0.35. λ_tr counts each collision by how much it turns the current.", "The two spins conduct alike along every direction, so the current isn't polarised.", "By Drude's formula, the resistivity is scaled from the plasma energies on the Fermi surface's mesh to the converged ones. On half as many points along each axis of that mesh, it differs by up to 8%. For a spin that carries much of the current, the density of states on the mesh for the Fermi surface is 18% below the converged one, so λ is probably about as much too low. The phonons' own mesh wasn't refined. The phonons were calculated directly at none of the wavevectors that would double the magnetic cell, so an instability there could be missed.", "The remaining notes are on the crystal's structure and ground state.", "Learned potentials relaxed some other structures of this formula and put them higher, and DFT didn't calculate them, so one may still be lower."], "on_the_method": {"known_error": "It leaves out magnons and disorder of the spins, and in our tests it gave 0.24 to 0.79 times the measured resistivities of seven magnets that are ordered at 300 K, and Fe's current a polarisation of 21%, against 77% measured in a film (arXiv:2412.20531). Those runs had passed the checks that this one failed."}}, "run_times": {"this_property": ["PBEsol single point (16 atoms, 36 k-points, spin-polarised): 16 s on 4 vCPUs (Intel Xeon).", "PBEsol single point (16 atoms, 378 k-points, spin-polarised): 43 s on 16 vCPUs (Intel Xeon).", "PBEsol relaxation (16 atoms, 160 k-points, spin-polarised, 7 steps): 34 s on 16 vCPUs (Intel Xeon).", "PBEsol DFPT electron–phonon coupling with its ground state and Boltzmann resistivity (16 atoms, 243 k-points, 9-point q-mesh, 4,608-point fine k- and q-mesh, spin-polarised): 3.6 h on 60 vCPUs (Intel Xeon).", "Together these used 218 vCPU-hours."]}}